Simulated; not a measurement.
{"formula": "KBa2AcO4", "space_group": "P2/m", "property": "refractive index and optical absorption", "method": {"name": "r²SCAN by independent particles, moved to HSE06's gap, without excitons, local fields, phonons or spin–orbit coupling", "program": "dft", "known_error": "In our tests on 54 crystals with direct gaps over 1.2 eV, it missed the refractive index measured below the gap by 3% on average, while Abbe numbers were about a quarter too high, and absorption near the edge was often only half the measured."}, "notes": ["The onsets share the error of HSE06's gap. In our tests on 150 semiconductors to which it gave 1 to 4 eV, HSE06 missed the measured gap by 0.3 eV on average, and was up to about 1 eV too narrow in ionic ones.", "The remaining notes are on the crystal's structure and ground state.", "The gap in r²SCAN is typically 20 to 30% too narrow, by our tests."], "caution": "Some of these results are doubtful; see the notes after them.", "structure": {"cell": {"a": 6.609, "b": 3.892, "c": 6.652, "beta": 108.37}, "sites": [["K", "1a", 0, 0, 0], ["Ba", "1f", 0, 0.5, 0.5], ["Ba", "1g", 0.5, 0, 0.5], ["Ac", "1e", 0.5, 0.5, 0], ["O", "2m", 0.2717, 0, 0.7665], ["O", "2n", 0.2805, 0.5, 0.2501]], "relaxed_in": "r²SCAN", "starting_structure": "a calculated one from the Alexandria database"}, "values": {"refractive_index_at_long_wavelengths": 1.9, "electronic_permittivity": 3.6, "refractive_index_at_589_nm": 1.94, "refractive_index_at_589_nm_by_polarisation": {"at 39° from a": 1.92, "along b": 1.93, "at 21° from c": 1.96}, "birefringence_at_long_wavelengths": 0.042, "birefringence_at_589_nm": 0.049, "abbe_number": 28, "onset_of_direct_absorption_at_1_per_μm_eV": 3.59, "onset_above_band_gap_eV": 0.43, "onset_of_direct_absorption_at_10_per_μm_eV": 4.87, "direct_absorption_at_589_nm_per_μm": 0, "efficiency_of_an_ideal_solar_cell_0.5_μm_thick_by_direct_absorption_percent": 1.1}, "ground_state": {"method": "r²SCAN", "program": "dft", "energy_above_hull_meV_per_atom": 61, "magnetic_order": "none"}, "notes_on_the_results": {"notes": ["Every transition is moved up by 0.92 eV, which makes the least direct gap 3.16 eV, as in HSE06. That is also its band gap.", "The transition across r²SCAN's least direct gap, at Γ, is forbidden or nearly so: its Kane energy 2|p|²/m is under 0.01 eV. The first transition at that point whose mean Kane energy is 1 eV or more lies 2.35 eV higher.", "Direct absorption that is under 1 per μm, but can still matter in a thick piece, begins at the least direct gap of 3.16 eV.", "Some polarisation reaches 1 per μm at 3.47 eV, and at 3.63 eV all of them do, a spread of 0.16 eV. The first polarisation lies along b and the last along a, 90° apart.", "Up to 10 eV, the mean ε₂, smoothed by 0.1 eV, has a peak of 5.4 at 8.5 eV.", "Sunlight (AM1.5G) offers 1.2 mA/cm² above the band gap of 3.16 eV, of which a film 500 nm thick on a mirror, with no reflection at its front, absorbs 0.4. With only the radiative loss of a perfect absorber with that gap, a film's efficiency would be 1.1%.", "Spin–orbit coupling, which is left out, narrows the least direct gap by 0.07 eV, and may move the onsets by as much."]}, "run_times": {"this_property": ["HSE06 single point with band energies (8 atoms, 54 k-points, bands at 6 k-points): 26 s on 16 vCPUs (Intel Xeon).", "r²SCAN single point with independent-particle optics, 2 runs (8 atoms, 120 k-points): 19 s (1 k-point for the optics, 36 empty bands) and 4.6 min (54 empty bands, k·p interpolation between the k-points) on 4 vCPUs (Intel Xeon).", "Together these used 27 vCPU-minutes."]}}